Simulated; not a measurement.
{"formula": "Ba2Pd3AuSb4", "space_group": "P-4m2", "property": "orbital make-up of the electronic states", "method": {"name": "r²SCAN+rVV10, with Löwdin's projections of the states", "program": "our DFT code", "known_error": "In our tests on 61 crystals, our DFT code and VASP agreed within 0.05 eV on a centre and 1 point on a share nine times in ten, but another choice of orbitals often changes a share by 10 to 60% of itself, and typically moves a centre by 0.1 eV, or by 0.3 for an early metal's d and 0.7 for a metal's p."}, "notes": ["Our DFT code projects the states on free atoms' orbitals, made orthogonal by Löwdin's method, and our own script averages over energy, so counts and shares are approximate.", "A shell's centre is the mean energy of the middle 80% of its filled states, over all its element's atoms, and its marks are the means around their 10% and 90% points. Its count includes its share of the bonds, so a formally empty shell has one too.", "Energies are from the Fermi level, and states are counted down to −12 eV, or −17 for Ba 5p, Sb 5s and Sb 5p. A shell may have gaps between its marks, so its centre is a mean and needn't be a level. Weight in a distant band can pull a mark far out, and the centre too.", "Densities of states are of both spins, and are converged to about 5%, except beside narrow peaks and in dips. Those at the Fermi level are averaged over about 0.1 eV, so beside a steep edge they take in its tail.", "The rest of the states lies in shells that aren't named, such as most elements' outer s, or in no orbital, as between the atoms. Most metals' empty p shells aren't projected on, so their neighbours' counts and shares take in part of that weight.", "The empty d shell of Ba is projected on for the shares, and not for the counts.", "The d shell of Ba is wide enough to take in part of the neighbours' states, so its weight at the Fermi level can be too high.", "These states are calculated without spin–orbit coupling, which would split Au 5d, Ba 5p and Sb 5p."], "values": {"filled_shells": {"Ba 5p": {"electrons_per_atom": 6.0, "centre_eV": -13.47, "lower_mark_eV": -13.6, "upper_mark_eV": -12.5}, "Pd 4d": {"electrons_per_atom": 9.4, "centre_eV": -3.16, "lower_mark_eV": -4.7, "upper_mark_eV": -1.6}, "Au 5d": {"electrons_per_atom": 9.7, "centre_eV": -4.85, "lower_mark_eV": -5.5, "upper_mark_eV": -3.1}, "Sb 5s": {"electrons_per_atom": 1.7, "centre_eV": -9.48, "lower_mark_eV": -10.9, "upper_mark_eV": -3.4}, "Sb 5p": {"electrons_per_atom": 3.8, "centre_eV": -3.11, "lower_mark_eV": -5.9, "upper_mark_eV": -0.6}}, "states_at_the_fermi_level_per_eV_per_atom": 0.47, "mean_states_per_eV_per_atom_in_ranges_from_the_fermi_level": {"−1.5 to 0 eV": 0.56, "−0.3 to 0 eV": 0.44, "0 to 0.3 eV": 0.38, "0 to 1.5 eV": 0.31}, "shares_at_the_fermi_level_percent": {"Sb 5p": 48, "Pd 4d": 21, "Ba 5d": 17, "Sb 5s": 4, "Au 5d": 3, "the rest": 7}, "states_at_the_fermi_level_per_eV_per_atom_of_its_element": {"Ba 5d": 0.39, "Pd 4d": 0.33, "Au 5d": 0.14, "Sb 5s": 0.048, "Sb 5p": 0.56}}, "structure": {"cell": {"a": 4.773, "c": 10.787}, "sites": [["Ba", "2g", 0, 0.5, 0.2452], ["Pd", "1a", 0, 0, 0], ["Pd", "2g", 0, 0.5, 0.6197], ["Au", "1b", 0.5, 0.5, 0], ["Sb", "1c", 0.5, 0.5, 0.5], ["Sb", "1d", 0, 0, 0.5], ["Sb", "2g", 0, 0.5, 0.869]], "relaxed_in": "r²SCAN+rVV10", "starting_structure": "a calculated one from the Alexandria database"}, "ground_state": {"method": "r²SCAN+rVV10", "program": "our DFT code", "energy_above_hull_meV_per_atom": 10, "magnetic_order": "none"}, "notes_on_the_results": {"notes": ["Within 1.5 eV of the Fermi level the density of states, per eV and atom and averaged over about 0.1 eV, is highest (0.76) at the lower end of that range. Within 1.5 eV of the Fermi level it is lowest (0.17) at the upper end of that range."]}, "run_times": {"this_property": ["Our DFT code, r²SCAN+rVV10 single point with density of states, 2 runs (10 atoms, 256 k-points, 1,176-point k-mesh for the density of states): 47 to 49 s each on 16 vCPUs (AMD EPYC).", "Of these, the runs added for the analysis of the shells (methods run: r²SCAN+rVV10) used 13 vCPU-minutes.", "Of these, the runs added for the analysis of the Fermi level (methods run: r²SCAN+rVV10) used 13 vCPU-minutes.", "A calculation may also rest on runs that weren't added for it."]}}